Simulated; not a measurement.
{"formula": "Cs2Pb(SO4)2", "space_group": "R-3m", "property": "orbital make-up of the electronic states", "method": {"name": "r²SCAN, with Löwdin's projections of the states", "program": "our DFT code", "known_error": "In our tests on 61 crystals, our DFT code and VASP agreed within 0.05 eV on a centre and 1 point on a share nine times in ten, but another choice of orbitals often changes a share by 10 to 60% of itself, and typically moves a centre by 0.1 eV, or by 0.3 for an early metal's d and 0.7 for a metal's p."}, "notes": ["Our DFT code projects the states on free atoms' orbitals, made orthogonal by Löwdin's method, and our own script averages over energy, so counts and shares are approximate.", "A shell's centre is the mean energy of the middle 80% of its filled states, over all its element's atoms, and its marks are the means around their 10% and 90% points. Its count includes its share of the bonds, so a formally empty shell has one too.", "What a shell has below the lowest energy that is counted, as in the 2s bands of N, O and F, is left out, so its count can be short.", "Energies are from the valence-band top, and states are counted down to −12 eV, or −17 for Cs 5p and Pb 6s. A shell may have gaps between its marks, so its centre is a mean and needn't be a level. Weight in a distant band can pull a mark far out, and the centre too.", "The shares of the highest filled and the lowest empty state are means over any states that are degenerate with them. Those within 0.3 eV can differ, since a flatter band nearby can outweigh that state.", "The rest of the states lies in shells that aren't named, such as most elements' outer s, or in no orbital, as between the atoms. Most metals' empty p shells aren't projected on, so their neighbours' counts and shares take in part of that weight.", "The empty d shell of Cs isn't projected on, so the other atoms' shares take in part of that weight.", "These states are calculated without spin–orbit coupling, which would split Cs 5p and Pb 6p.", "The remaining notes are on the crystal's structure and ground state.", "The gap in r²SCAN is typically 20 to 30% too narrow, by our tests.", "With spin–orbit coupling a gap in r²SCAN is usually too narrow, so it needn't be nearer the real one than the gap without."], "structure": {"cell": {"a": 5.715, "c": 23.186}, "sites": [["Cs", "6c", 0, 0, 0.203], ["Pb", "3a", 0, 0, 0], ["S", "6c", 0, 0, 0.3916], ["O", "6c", 0, 0, 0.3284], ["O", "18h", 0.1417, 0.8583, 0.5861]], "relaxed_in": "r²SCAN", "starting_structure": "a calculated one, made by putting other elements into a structure from the Materials Project or the Crystallography Open Database and relaxing it with the learned potential PET-OMat"}, "values": {"filled_shells": {"Cs 5p": {"electrons_per_atom": 5.9, "centre_eV": -6.15, "lower_mark_eV": -7.0, "upper_mark_eV": -4.7}, "Pb 6s": {"electrons_per_atom": 1.9, "centre_eV": -5.27, "lower_mark_eV": -7.7, "upper_mark_eV": -1.2}, "Pb 6p": {"electrons_per_atom": 0.8, "centre_eV": -3.89, "lower_mark_eV": -8.1, "upper_mark_eV": -1.7}, "S 3p": {"electrons_per_atom": 1.2, "centre_eV": -5.91, "lower_mark_eV": -6.8, "upper_mark_eV": -4.3}, "O 2p": {"electrons_per_atom": 4.9, "centre_eV": -2.71, "lower_mark_eV": -6.7, "upper_mark_eV": -0.4}}, "shares_within_0.3_eV_of_the_valence_band_top_percent": {"O 2p": 90, "Pb 6s": 8, "the rest": 2}, "shares_within_0.3_eV_of_the_conduction_band_bottom_percent": {"Pb 6p": 79, "O 2p": 6, "S 3p": 2, "the rest": 13}, "shares_of_the_highest_filled_state_percent": {"O 2p": 89, "Pb 6s": 10, "the rest": 1}, "shares_of_the_lowest_empty_state_percent": {"Pb 6p": 77, "O 2p": 5, "S 3p": 2, "the rest": 16}}, "ground_state": {"method": "r²SCAN", "program": "our DFT code", "energy_above_hull_meV_per_atom": 11, "magnetic_order": "none"}, "notes_on_the_results": {"notes": ["The highest energy at which Cs 5p holds most of the states is −5.57 eV, with no empty range between that and the next filled states."]}, "run_times": {"this_property": ["Our DFT code, r²SCAN single point with density of states (13 atoms, 5×5×5 k-mesh, 12×12×12 k-mesh for the density of states): 9 s on 16 vCPUs (AMD EPYC)."]}}